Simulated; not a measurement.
{"formula": "La2Ir3GaGe4", "space_group": "P-4m2", "property": "plasma frequency and Fermi velocity", "method": {"name": "r²SCAN", "program": "The DFT code and BoltzTraP2 26.3.1", "known_error": "In our tests on 28 metals, its plasma frequencies missed the measured ones by 13% in the median and were mostly too high, most of all in the magnets Fe and FeSn, at 1.7 and 2.6 times the measured."}, "notes": ["BoltzTraP2 interpolated the bands from 660 irreducible k-points. The sums over the Fermi surface are at 300 K, without spin–orbit coupling. The plasma frequency is Drude's, unscreened. All electrons are taken to have one mean free path λ, which isn't calculated. Correlations that make electrons heavier are left out."], "structure": {"cell": {"a": 4.342, "c": 10.156}, "sites": [["La", "2g", 0, 0.5, 0.2546], ["Ir", "1a", 0, 0, 0], ["Ir", "2g", 0, 0.5, 0.6202], ["Ga", "1b", 0.5, 0.5, 0], ["Ge", "1c", 0.5, 0.5, 0.5], ["Ge", "1d", 0, 0, 0.5], ["Ge", "2g", 0, 0.5, 0.8605]], "relaxed_in": "r²SCAN", "starting_structure": "a calculated one from the Alexandria database"}, "values": {"plasma_frequency_eV": 4.18, "rms_fermi_velocity_1e5_m_per_s": 4.82, "resistivity_times_mean_free_path_1e-16_ohm_m2": 14.3, "lowest_plasma_frequency_eV": 2.37, "highest_plasma_frequency_eV": 4.83, "resistivity_times_mean_free_path_along_best_axis_1e-16_ohm_m2": 11.2, "resistivity_times_mean_free_path_along_worst_axis_1e-16_ohm_m2": 33.1}, "ground_state": {"method": "r²SCAN", "program": "dft", "energy_above_hull_meV_per_atom": 79, "magnetic_order": "none"}, "notes_on_the_results": {"notes": ["The plasma frequency is 4.83 eV in the ab plane and 2.37 along c, with a root mean square of 4.18. On their own k-mesh, these sums have 0.55 states per eV and atom at the Fermi level.", "The resistivity times λ is 11.2 × 10⁻¹⁶ Ω m² in the ab plane and 33.1 along c, with a harmonic mean of 14.3."]}, "run_times": {"this_property": ["r²SCAN single point with band energies (10 atoms, 256 k-points, bands at 50 k-points): 26 s on 4 vCPUs (AMD EPYC).", "r²SCAN single point with band energies, 6 runs (10 atoms, 256 k-points): from 16 s (bands at 126 k-points) to 35 s (bands at 320 k-points) on 16 vCPUs (AMD EPYC), summing to 2.8 min.", "BoltzTraP2, band interpolation and Boltzmann transport, 4 runs (10 atoms, 7 bands): from 3 s (50 irreducible k-points) to 8 s (660 irreducible k-points) on 4 vCPUs (AMD EPYC), summing to 18 s.", "Together these used 48 vCPU-minutes."]}}